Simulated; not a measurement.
{"formula": "KYBeF6", "space_group": "P2_1/m", "property": "relaxed structure and formation energy", "method": {"name": "r²SCAN", "program": "dft", "known_error": "On oxides and halides in our tests, it missed measured formation enthalpies by 0.07 eV per atom and volumes by 1% on average. Its competing phases and elements may have used any of our builds. Put on one zero, their energies agreed within 0.13 meV per atom in nine of ten, but about one magnetic run in fifty ended in another state."}, "notes": ["A learned potential took the relaxation's first steps, and DFT finished it. No distortion of lower symmetry was looked for, except any that an order of spins or orbitals brings, so the crystal may be unstable against one.", "The hull is built from a list of measured and predicted phases of these elements, in the same method. Most of those were relaxed by a learned potential and then loosely by DFT, which in a few left the potential's cell as it was.", "In our tests the cohesive energies of 22 transition metals missed by 0.4 eV per atom on average, and a compound carries its elements' errors in proportion.", "A label such as F1 counts that element's sites, in the structure's order.", "The formation energy is relative to bcc K, hcp Y (ferromagnetic in r²SCAN, unlike the real metal; the moments lower that metal by about 40 meV per Y atom), hcp Be and F₂ molecules.", "Our list of phases has no other structure of this formula, so none was compared.", "The relaxed crystal is itself among the listed phases, one from the Materials Project.", "The gap of a halide in r²SCAN is typically 25 to 35% too narrow, by our tests."], "structure": {"cell": {"a": 6.309, "b": 5.821, "c": 6.959, "beta": 112.8}, "sites": [["K", "2e", 0.0693, 0.25, 0.2073], ["Y", "2e", 0.3862, 0.25, 0.8203], ["Be", "2e", 0.7661, 0.25, 0.535], ["F", "2e", 0.5486, 0.25, 0.5815], ["F", "2e", 0.9845, 0.25, 0.7409], ["F", "4f", 0.2279, 0.5365, 0.5962], ["F", "4f", 0.319, 0.5019, 0.038]], "relaxed_in": "r²SCAN", "before_relaxation": {"source": "a calculated one from the Materials Project", "space_group": "P2_1/m", "cell": {"a": 6.464, "b": 5.866, "c": 7.134, "beta": 112.9}, "sites": [["K", "2e", 0.071, 0.25, 0.2035], ["Y", "2e", 0.3882, 0.25, 0.8192], ["Be", "2e", 0.7677, 0.25, 0.5359], ["F", "2e", 0.559, 0.25, 0.5914], ["F", "2e", 0.9864, 0.25, 0.7362], ["F", "4f", 0.232, 0.5352, 0.5946], ["F", "4f", 0.3203, 0.5011, 0.0344]]}}, "values": {"formation_energy_eV_per_atom": -3.893, "energy_above_hull_meV_per_atom": 0, "cohesive_energy_eV_per_atom": 5.45, "band_gap_eV": 8.4, "gap_is_direct": false, "least_direct_gap_eV": 8.53, "density_g_per_cm3": 3.54, "volume_Å3_per_atom": 13.09, "magnetic_order": "none", "dimensions_of_bonding": 3, "is_polar": false, "nearest_neighbours_Å": {"Be–F": 1.53, "Y–F": 2.24, "K–F": 2.73}, "neighbours": {"K": "12 F at 2.73 to 3.13 Å [distorted KF₁₂ anticuboctahedron; 2 more F at 3.70 Å]", "Y": "8 F (2 at 2.24, 5 at 2.26 and 1 at 2.37 Å)", "Be": "4 F (1 at 1.53, 2 at 1.55 and 1 at 1.56 Å) [BeF₄ tetrahedron]", "F1": "1 Be at 1.53 Å, 1 Y at 2.26 Å and 1 K at 3.13 Å", "F2": "1 Be at 1.56 Å, 1 Y at 2.37 Å and 3 K (2 at 2.97 and 1 at 3.08 Å)", "F3": "1 Be at 1.55 Å, 1 Y at 2.24 Å and 2 K at 2.99 and 3.00 Å", "F4": "2 Y at 2.26 Å (112° apart) and 2 K at 2.73 and 2.79 Å"}, "shortest_distances_of_other_pairs_Å": {"K–Be": 3.37, "Y–Be": 3.64, "Y–Y": 3.74, "K–Y": 3.93, "K–K": 3.95}, "lowest_mixture_of_other_formulas": [{"formula": "KBeF3", "space_group": "P2_12_12_1", "share_of_atoms": 0.556, "formation_energy_eV_per_atom": -3.383, "structure_is_from": "the Materials Project"}, {"formula": "YF3", "space_group": "Pnma", "share_of_atoms": 0.444, "formation_energy_eV_per_atom": -4.486, "structure_is_from": "the Materials Project"}], "energy_above_that_mixture_meV_per_atom": -19}, "notes_on_the_results": {"notes": ["Through its 8 F, Y shares edges with 2 Y, and corners with 4 Be. Through its 4 F, Be shares corners with 4 Y. That count leaves out K.", "No moments survive from a start with parallel spins.", "The band gap is indirect, from the zone-boundary point k = (0.5, 0, −0.5) to Γ. The least direct gap lies at Γ. Here k is in the reciprocal axes of the conventional cell."]}, "run_times": {"relaxation_and_ground_state": ["The learned potential PET-MAD, first guess at the structure, which DFT may not use (18 atoms): 14 s on 4 vCPUs (Intel Xeon).", "r²SCAN single point (18 atoms, 36 k-points, spin-polarised): 15 s on 4 vCPUs (Intel Xeon 6975P-C).", "r²SCAN single point (18 atoms, 160 k-points): 5 s on 16 vCPUs (AMD EPYC).", "r²SCAN relaxation (18 atoms, 36 k-points, 5 steps): 6 s on 4 vCPUs (AMD EPYC 9R05).", "r²SCAN single point with band energies, 3 runs (18 atoms, 36 k-points): from 4 s (bands at 17 k-points) to 8 s (bands at 113 k-points) on 16 vCPUs (AMD EPYC), summing to 17 s.", "Together these used 8.2 vCPU-minutes."]}}